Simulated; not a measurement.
{"formula": "KBaLaBr6", "space_group": "P-31c", "property": "band gap", "method": {"name": "HSE06, without phonons or spin–orbit coupling, but for the values that name the coupling", "program": "dft"}, "notes": ["The change that spin–orbit coupling makes to the gap is from HSE06 made self-consistent with it."], "structure": {"cell": {"a": 7.941, "c": 13.201}, "sites": [["K", "2c", "1/3", "2/3", 0.25], ["Ba", "2b", 0, 0, 0], ["La", "2d", "2/3", "1/3", 0.25], ["Br", "12i", 0.0273, 0.3609, 0.6243]], "relaxed_in": "r²SCAN+rVV10", "starting_structure": "a calculated one from the Alexandria database"}, "values": {"band_gap_eV": 5.56, "gap_type": "indirect", "valence_top_at": "Γ", "conduction_bottom_at": "M", "least_direct_gap_eV": 5.66, "least_direct_gap_at": "M", "band_gap_with_spin_orbit_eV": 5.47, "least_direct_gap_with_spin_orbit_eV": 5.55}, "ground_state": {"method": "r²SCAN+rVV10", "program": "dft", "energy_above_hull_meV_per_atom": 108, "band_gap_eV": 4.4, "magnetic_order": "none"}, "notes_on_the_results": {"on_the_method": {"known_error": "In our tests on ten ionic halides to which it gave 4 to 6 eV, HSE06 was 1.1 to 2.6 eV narrower than the measured band gap."}}, "run_times": {"this_property": ["HSE06 single point with band energies (18 atoms, 12 k-points, bands at 2 k-points): 38 s on 16 vCPUs (Intel Xeon).", "r²SCAN+SOC single point with band energies (18 atoms, 12 k-points, with a search for the band edges over many further k-points): 32 s on 16 vCPUs (Intel Xeon).", "HSE06+SOC single point (18 atoms, 12 k-points): 2.6 min on 16 vCPUs (Intel Xeon).", "r²SCAN single point, 2 runs (18 atoms): 15 s (18 k-points) and 29 s (75 k-points) on 4 vCPUs (Intel Xeon).", "r²SCAN single point with band energies, 2 runs (18 atoms, 18 k-points): 15 s (bands at 19 k-points) and 17 s (bands at 33 k-points) on 16 vCPUs (Intel Xeon).", "Together these used 72 vCPU-minutes."]}}